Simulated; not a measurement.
{"formula": "MnIrO6", "space_group": "C2", "property": "magnetic ground state among collinear orders", "method": {"name": "r²SCAN+rVV10", "program": "dft", "known_error": "On insulators without a U in our tests, it told rightly whether a magnet has a net moment or is an antiferromagnet in 124 of 135, missed measured ordered moments by 0.4 μB on average, and gave an order to 9 of 22 that really have none. Its competing phases and elements may have used any of our builds. Put on one zero, their energies agreed within 0.13 meV per atom in nine of ten, but about one magnetic run in fifty ended in another state."}, "notes": ["The moments are spins alone, and a site's is that within a sphere whose radius is about 0.4 of its atom's shortest bond.", "A label such as O1 counts that element's sites, in the structure's order.", "The values with spin–orbit coupling rest on a further run, with no atom moved and the spins started along c. All the others leave it out.", "The ground state's band edges weren't searched for again with spin–orbit coupling, so its gap with that may be too wide. The ground state's two gaps alone don't show whether spin–orbit coupling has inverted the bands.", "Without a U, the gap in r²SCAN+rVV10 of a compound with moments on an open d shell can be several times too narrow.", "With spin–orbit coupling a gap in r²SCAN+rVV10 is usually too narrow, unless the bands are inverted, so it needn't be nearer the real one than the gap without."], "caution": "Some of these results are doubtful; see the notes after them.", "structure": {"cell": {"a": 5.038, "b": 8.64, "c": 4.813, "beta": 111.25}, "sites": [["Mn", "2a", 0, 0, 0], ["Ir", "2a", 0, 0.6665, 0], ["O", "4c", 0.1816, 0.835, 0.2403], ["O", "4c", 0.233, 0.6425, 0.774], ["O", "4c", 0.2281, 0.0243, 0.7741]], "relaxed_in": "r²SCAN+rVV10", "starting_structure": "a calculated one from the Open Quantum Materials Database"}, "values": {"magnetic_order": "antiferromagnetic", "kind_of_order_is_decided_in_this_method": true, "net_moment_μB_per_formula_unit": 0.0, "site_moments_μB": {"Mn": [2.2, -2.2], "Ir": [0.3, -0.3], "O1": [0.17, -0.17], "O2": [0.2, -0.2], "O3": [0.13, -0.13]}, "with_spin_orbit": {"sizes_of_spin_moments_μB": {"Mn": 2.2, "Ir": 0.27, "O": 0.16}}, "without_it_on_the_same_k_points": {"sizes_of_spin_moments_μB": {"Mn": 2.2, "Ir": 0.3, "O": 0.17}}, "list_of_orders": [{"order": "spins opposed in all of the Mn–Mn pairs at 4.77 Å, 2/3 at 5.00 Å and all at 5.55 Å", "energy_meV_per_magnetic_atom": -30}, {"order": "the ground state's order (spins opposed in half of the Mn–Mn pairs at 4.77 Å, 2/3 at 5.00 Å and half at 5.55 Å)", "energy_meV_per_magnetic_atom": -29}, {"order": "spins opposed in none of the Mn–Mn pairs at 4.77 Å, 2/3 at 5.00 Å and none at 5.55 Å", "energy_meV_per_magnetic_atom": -28}, {"order": "spins opposed in all of the Mn–Mn pairs at 4.77 Å, 2/3 at 5.00 Å and none at 5.55 Å", "energy_meV_per_magnetic_atom": -14.4}, {"order": "parallel spins", "energy_meV_per_magnetic_atom": 0}]}, "ground_state": {"method": "r²SCAN+rVV10", "program": "dft", "energy_above_hull_meV_per_atom": 345}, "notes_on_the_results": {"notes": ["By their coarse meshes of k-points, the list's energies can be several meV off.", "Spins are opposed in half of the Mn–Mn pairs at 4.81 Å and in all at 5.00 Å.", "This is the lowest state found from 19 collinear starts. The list's distances and energies, per Mn, are from rougher runs with fewer k-points, on the structure relaxed from parallel spins. With the two compared states relaxed and with the full k-points, this state lies 65 meV per Mn below parallel spins. The order that is lowest in the list has no final run to set against this one, so the pattern of the opposed spins is in doubt. The list leaves out further states, from −11.8 up.", "This order ends lower than in the list, after a relaxation that strains the crystal by up to 1.1% and shifts atoms by up to 0.09 Å."]}}